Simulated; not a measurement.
{"formula": "Er5Ru19P12", "space_group": "P-62m", "property": "Bader charges", "method": {"name": "r²SCAN, with Bader's analysis of the density", "program": "our DFT code", "known_error": "In our tests on ten compounds of lanthanides with 4f in the core, our DFT code's charge on the lanthanide was 0.03 to 0.08 e higher than VASP's, and no other element's differed by more."}, "notes": ["Sites are numbered by element in the order of the structure's list, and are given only where an element's atoms differ by 0.05 e or more.", "A Bader charge is not an oxidation state: in a salt it's usually smaller, and in an alloy it also counts how the atoms share the space.", "Our own script averages the atoms' charges, and gives any maximum of the density on a bond between two like atoms of a non-metal or metalloid to those atoms.", "Electrons between the atoms, as in an electride, count as an atom's unless the density has a maximum there.", "The remaining notes are on the crystal's structure and ground state.", "Er is calculated as trivalent, with its 4f electrons held in the core, so their moment and levels are left out. Its PAW file is pslibrary's, regenerated with an added f projector that was set by agreement with VASP."], "structure": {"cell": {"a": 12.413, "c": 3.95}, "sites": [["Er", "2c", "1/3", "2/3", 0], ["Er", "3g", 0.1834, 0, 0.5], ["Ru", "1a", 0, 0, 0], ["Ru", "3f", 0.5547, 0, 0], ["Ru", "3g", 0.7178, 0, 0.5], ["Ru", "6j", 0.1852, 0.8083, 0], ["Ru", "6k", 0.1261, 0.4925, 0.5], ["P", "3f", 0.3726, 0, 0], ["P", "3f", 0.8157, 0, 0], ["P", "6k", 0.1716, 0.6941, 0.5]], "relaxed_in": "r²SCAN", "starting_structure": "a calculated one from the Materials Project"}, "values": {"mean_charges_e": {"Er": 1.7, "Ru": -0.19, "P": -0.41}, "charges_of_unlike_sites_e": {"Ru1": -0.88, "Ru2": 0.11, "Ru3": -0.19, "Ru4": -0.23, "Ru5": -0.18, "P1": -0.4, "P2": -0.53, "P3": -0.36}, "mean_basin_volumes_Å3": {"Er": 14.3, "Ru": 15.4, "P": 13.6}}, "ground_state": {"method": "r²SCAN", "program": "our DFT code", "energy_above_hull_meV_per_atom": 0, "magnetic_order_without_4f_moments": "none"}, "run_times": {"this_property": ["Our DFT code, r²SCAN single point with Bader charges (36 atoms, 208 k-points): 2.6 min on 16 vCPUs (Intel Xeon)."]}}